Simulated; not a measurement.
{"formula": "ZrCuGeP", "space_group": "P4/nmm", "property": "relaxed structure and formation energy", "method": {"name": "r²SCAN", "program": "dft", "known_error": "On compounds other than oxides and halides in our tests, it missed measured formation enthalpies by 0.06 eV per atom and volumes by 1.6% on average. Its competing phases and elements may have used any of our builds. Put on one zero, their energies agreed within 0.13 meV per atom in nine of ten, but about one magnetic run in fifty ended in another state."}, "notes": ["A learned potential took the relaxation's first steps, and DFT finished it. No distortion of lower symmetry was looked for, except any that an order of spins or orbitals brings, so the crystal may be unstable against one.", "The hull is built from a list of measured and predicted phases of these elements, in the same method. Most of those were relaxed by a learned potential and then loosely by DFT, which in a few left the potential's cell as it was.", "In our tests the cohesive energies of 22 transition metals missed by 0.4 eV per atom on average, and a compound carries its elements' errors in proportion.", "The states at the Fermi level are averaged over about 0.1 eV.", "Our list of phases has no other structure of this formula, so none was compared."], "values": {"formation_energy_eV_per_atom": -0.757, "energy_above_hull_meV_per_atom": 22, "cohesive_energy_eV_per_atom": 4.97, "band_gap_eV": 0.0, "states_at_fermi_level_per_eV_per_atom": 0.12, "unenhanced_sommerfeld_coefficient_mJ_per_K2_per_mol_of_atoms": 0.27, "density_g_per_cm3": 6.83, "volume_Å3_per_atom": 15.7, "magnetic_order": "none", "dimensions_of_bonding": 3, "is_polar": false, "nearest_neighbours_Å": {"Cu–P": 2.41, "Ge–Ge": 2.57, "Zr–P": 2.74}, "neighbours": {"Zr": "4 P at 2.74 Å, 4 Ge at 2.87 Å, 4 Cu at 3.12 Å and 4 Zr at 3.64 Å", "Cu": "4 P at 2.41 Å, 4 Cu at 2.57 Å and 4 Zr at 3.12 Å [CuP₄ tetrahedron, angles 98 to 116°]", "Ge": "4 Ge at 2.57 Å and 4 Zr at 2.87 Å", "P": "4 Cu at 2.41 Å and 4 Zr at 2.74 Å"}, "lowest_mixture_of_other_formulas": [{"formula": "ZrP", "space_group": "P6_3/mmc", "share_of_atoms": 0.5, "formation_energy_eV_per_atom": -1.557, "structure_is_from": "the Materials Project"}, {"formula": "Cu", "share_of_atoms": 0.25}, {"formula": "Ge", "share_of_atoms": 0.25}], "energy_above_that_mixture_meV_per_atom": 22}, "structure": {"origin_choice": 2, "cell": {"a": 3.636, "c": 9.502}, "sites": [["Zr", "2c", 0.25, 0.25, 0.2665], ["Cu", "2a", 0.75, 0.25, 0], ["Ge", "2b", 0.75, 0.25, 0.5], ["P", "2c", 0.25, 0.25, 0.8331]], "relaxed_in": "r²SCAN", "before_relaxation": {"source": "a calculated one from the Alexandria database", "space_group": "P4/nmm", "origin_choice": 2, "cell": {"a": 3.659, "c": 9.53}, "sites": [["Zr", "2c", 0.25, 0.25, 0.2654], ["Cu", "2a", 0.75, 0.25, 0], ["Ge", "2b", 0.75, 0.25, 0.5], ["P", "2c", 0.25, 0.25, 0.8311]]}}, "notes_on_the_results": {"notes": ["Through its 4 P, Zr shares edges with 4 Zr and 4 Cu, and corners with 4 Zr (Zr–P–Zr 140°) and 8 Cu. Through its 4 P, Cu shares edges with 4 Zr and 4 Cu, and corners with 8 Zr and 4 Cu (Cu–P–Cu 98°). That count leaves out Ge.", "The formation energy is relative to ω-Zr (lower in r²SCAN than its usual form), fcc Cu, diamond Ge and black P (measured enthalpies usually start from red P or else from white P, which lies higher).", "No lower state came from starting with parallel spins.", "It has no gap, as the valence and conduction bands overlap, by at least 0.54 eV."]}, "run_times": {"relaxation_and_ground_state": ["The learned potential PET-MAD, first guess at the structure, which DFT may not use (8 atoms): 13 s on 4 vCPUs (Intel Xeon).", "r²SCAN single point, 5 runs (8 atoms): from 7 s (256 k-points, light settings) to 14 s (726 k-points) on 4 vCPUs (AMD EPYC), summing to 52 s.", "r²SCAN relaxation (8 atoms, 294 k-points, 4 steps): 14 s on 4 vCPUs (AMD EPYC).", "r²SCAN single point with band energies, 3 runs (8 atoms, 384 k-points): from 9 s (bands at 21 k-points) to 14 s (bands at 178 k-points) on 4 vCPUs (AMD EPYC), summing to 35 s.", "r²SCAN single point with band energies (8 atoms, 384 k-points, bands at 548 k-points): 9 s on 16 vCPUs (AMD EPYC).", "Together these used 10 vCPU-minutes."]}}